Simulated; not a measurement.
{"formula": "YCo5Si3", "space_group": "P6_3/m", "property": "magnetic ground state among collinear orders", "method": {"name": "r²SCAN", "program": "dft", "known_error": "On metals of V to Ni other than oxides and halides in our tests, it told rightly whether a magnet has a net moment or is an antiferromagnet in 82 of 96, made strong magnets' net moments 14% too large on average, and gave moments to 13 of 22 that have no magnetic order. Its competing phases and elements may have used any of our builds. Put on one zero, their energies agreed within 0.13 meV per atom in nine of ten, but about one magnetic run in fifty ended in another state."}, "notes": ["The moments are spins alone, and a site's is that within a sphere whose radius is about 0.4 of its atom's shortest bond.", "A label such as Co1 counts that element's sites, in the structure's order.", "The polarisation is averaged over about 0.1 eV.", "Moments that are too large can reverse the polarisation's sign, as they do in iron.", "r²SCAN puts the magnetic metals Cr, Fe and Co too low in energy beside many of their compounds, so one that has been made can seem unstable, most of all where that element is among its competing phases.", "In our tests r²SCAN made most magnetic metals' net moments too large, a few by over half. A weak moment can be several times too large, and even a large one may not be real."], "caution": "Some of these results are doubtful; see the notes after them.", "values": {"magnetic_order": "ferromagnetic", "kind_of_order_is_decided_in_this_method": false, "net_moment_μB_per_formula_unit": 1.42, "magnetisation_T": 0.15, "site_moments_μB": {"Co1": 1.46, "Co2": 0.55, "Co3": 0.07, "Co4": -0.17, "Co5": -0.22, "Si2": -0.04}, "spin_polarisation_at_fermi_level_percent": 4, "list_of_orders": [{"order": "parallel spins", "energy_meV_per_magnetic_atom": 0}, {"order": "spins opposed in none of the Co1–Co1 pairs at 2.47 Å and 2/3 of the Co2–Co2 pairs at 7.79 Å", "energy_meV_per_magnetic_atom": 0.5}, {"order": "spins opposed in 1/3 of the Co1–Co1 pairs at 2.47 Å and all of the Co2–Co2 pairs at 7.79 Å", "energy_meV_per_magnetic_atom": 27}, {"order": "spins opposed in all of the Co1–Co1 pairs at 2.47 Å and all of the Co2–Co2 pairs at 7.79 Å", "energy_meV_per_magnetic_atom": 71}]}, "structure": {"cell": {"a": 14.567, "c": 3.684}, "sites": [["Y", "6h", 0.1012, 0.3936, 0.25], ["Co", "6h", 0.0302, 0.1247, 0.25], ["Co", "6h", 0.048, 0.7806, 0.25], ["Co", "6h", 0.2253, 0.6523, 0.25], ["Co", "6h", 0.4134, 0.1467, 0.25], ["Co", "6h", 0.5336, 0.0744, 0.25], ["Si", "6h", 0.063, 0.63, 0.25], ["Si", "6h", 0.2465, 0.1275, 0.25], ["Si", "6h", 0.5574, 0.3178, 0.25]], "relaxed_in": "r²SCAN", "starting_structure": "a calculated one from the Materials Project"}, "ground_state": {"method": "r²SCAN", "program": "dft", "energy_above_hull_meV_per_atom": 40}, "notes_on_the_results": {"notes": ["By their coarse meshes of k-points, the list's energies can be several meV off.", "The magnetic order is undecided, since the lowest states are too close to rank with confidence. One of them has opposed spins and no net moment, and the values are for another.", "This is the lowest state found from 13 collinear starts. The list's distances and energies, per magnetic atom, are from rougher runs with fewer k-points, on the structure relaxed from parallel spins. With the two compared states relaxed and with the full k-points, the best other state lies 0.2 meV per magnetic atom higher. The list leaves out further states, from +28 up. The atoms that count as magnetic here are 2/5 of the Co."]}}